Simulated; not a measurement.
{"formula": "Sr2Zn3In6", "space_group": "P-62m", "property": "orbital make-up of the electronic states", "method": {"name": "r²SCAN, with Löwdin's projections of the states", "program": "our DFT code", "known_error": "In our tests on 61 crystals, our DFT code and VASP agreed within 0.05 eV on a centre and 1 point on a share nine times in ten, but another choice of orbitals often changes a share by 10 to 60% of itself, and typically moves a centre by 0.1 eV, or by 0.3 for an early metal's d and 0.7 for a metal's p."}, "notes": ["Our DFT code projects the states on free atoms' orbitals, made orthogonal by Löwdin's method, and our own script averages over energy, so counts and shares are approximate.", "A shell's centre is the mean energy of the middle 80% of its filled states, over all its element's atoms, and its marks are the means around their 10% and 90% points. Its count includes its share of the bonds, so a formally empty shell has one too.", "In our tests against measurement (in arXiv:1505.05245 and arXiv:2007.11150), r²SCAN put the d states of Zn and Cd 1.6 to 3.2 eV too high.", "Energies are from the Fermi level, and states are counted down to −17 eV. A shell may have gaps between its marks, so its centre is a mean and needn't be a level. Weight in a distant band can pull a mark far out, and the centre too.", "Densities of states are of both spins, and are converged to about 5%, except beside narrow peaks and in dips. Those at the Fermi level are averaged over about 0.1 eV, so beside a steep edge they take in its tail.", "The rest of the states lies in shells that aren't named, such as most elements' outer s, or in no orbital, as between the atoms. Most metals' empty p shells aren't projected on, so their neighbours' counts and shares take in part of that weight.", "The empty d shell of Sr is projected on for the shares, and not for the counts.", "The d shell of Sr is wide enough to take in part of the neighbours' states, so its weight at the Fermi level can be too high.", "These states are calculated without spin–orbit coupling, which would split In 5p."], "values": {"filled_shells": {"Zn 3d": {"electrons_per_atom": 10.0, "centre_eV": -7.62, "lower_mark_eV": -7.8, "upper_mark_eV": -7.5}, "In 5s": {"electrons_per_atom": 1.3, "centre_eV": -5.56, "lower_mark_eV": -8.7, "upper_mark_eV": -1.9}, "In 5p": {"electrons_per_atom": 2.6, "centre_eV": -2.79, "lower_mark_eV": -7.0, "upper_mark_eV": -0.6}}, "states_at_the_fermi_level_per_eV_per_atom": 0.29, "mean_states_per_eV_per_atom_in_ranges_from_the_fermi_level": {"−1.5 to 0 eV": 0.4, "−0.3 to 0 eV": 0.3, "0 to 0.3 eV": 0.28, "0 to 1.5 eV": 0.3}, "shares_at_the_fermi_level_percent": {"In 5p": 51, "Sr 4d": 30, "In 5s": 8, "Zn 3d": 1, "the rest": 11}, "states_at_the_fermi_level_per_eV_per_atom_of_its_element": {"Sr 4d": 0.46, "Zn 3d": 0.008, "In 5s": 0.039, "In 5p": 0.26}}, "structure": {"cell": {"a": 8.361, "c": 4.6}, "sites": [["Sr", "2c", "1/3", "2/3", 0], ["Zn", "3g", 0.3664, 0, 0.5], ["In", "3f", 0.2027, 0, 0], ["In", "3g", 0.6874, 0, 0.5]], "relaxed_in": "r²SCAN", "starting_structure": "a calculated one from the Alexandria database"}, "ground_state": {"method": "r²SCAN", "program": "our DFT code", "energy_above_hull_meV_per_atom": 37, "magnetic_order": "none"}, "notes_on_the_results": {"notes": ["Within 1.5 eV of the Fermi level the density of states, per eV and atom and averaged over about 0.1 eV, is highest (0.57) at the lower end of that range. Within 1.5 eV of the Fermi level it is lowest (0.24) at +0.60 eV."]}, "run_times": {"this_property": ["Our DFT code, r²SCAN single point with density of states, 2 runs (11 atoms, 200 k-points, 1,134-point k-mesh for the density of states): 30 to 33 s each on 16 vCPUs (AMD EPYC).", "Of these, the runs added for the analysis of the shells (methods run: r²SCAN) used 8.0 vCPU-minutes.", "Of these, the runs added for the analysis of the Fermi level (methods run: r²SCAN) used 8.8 vCPU-minutes.", "A calculation may also rest on runs that weren't added for it."]}}